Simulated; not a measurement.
{"formula": "Tl2ZrSeS2", "space_group": "P2_1/m", "property": "effective masses", "method": {"name": "r²SCAN+rVV10 without spin–orbit coupling or phonons, as the bare bands' conductivity masses, averaged over each edge's carriers at 300 K", "program": "The DFT code and BoltzTraP2 26.3.1", "known_error": "In our tests against HSE06 with spin–orbit coupling, r²SCAN's mean masses were 8% off for the electrons of 12 semiconductors and 13% off for the holes of nine, which were mostly too light."}, "notes": ["A carrier's mass is the harmonic mean over directions.", "The distance to the next band is the least at one k-point, among the states within 0.1 eV of the edge.", "Spin–orbit coupling on its heavy atoms can change the masses markedly.", "Coordinates of k are in the reciprocal axes of the conventional cell.", "The remaining notes are on the crystal's structure and ground state.", "Without spin–orbit coupling, a narrow gap in r²SCAN+rVV10 of a compound of Sb, Te, Hg or Tl can be too wide as well as too narrow."], "structure": {"cell": {"a": 7.915, "b": 3.795, "c": 10.519, "beta": 97.72}, "sites": [["Tl", "2e", 0.0673, 0.25, 0.1526], ["Tl", "2e", 0.74, 0.25, 0.5029], ["Zr", "2e", 0.4185, 0.25, 0.8396], ["Se", "2e", 0.1259, 0.25, 0.6882], ["S", "2e", 0.4509, 0.25, 0.2786], ["S", "2e", 0.6876, 0.25, 0.0179]], "relaxed_in": "r²SCAN+rVV10", "starting_structure": "a calculated one, made by putting other elements into a structure from the Materials Project or the Crystallography Open Database and relaxing it with the learned potential PET-OMat"}, "values": {"electron_mass_mₑ": 1.1, "electron_masses_by_direction_mₑ": {"along b": 0.49, "at 10° from [10−1]": 1.4, "at 24° from the normal to the bc plane": 21}, "electron_density_of_states_mass_mₑ": 2.4, "effective_density_of_conduction_states_at_300_K_per_cm3": 9.1e+19, "conduction_bottom_at": "zone-boundary point k = (0.5, 0, −0.5)", "distance_to_the_next_conduction_band_eV": 0.16, "hole_mass_mₑ": 0.39, "hole_masses_by_direction_mₑ": {"at 20° from [10−1]": 0.18, "along b": 0.98, "at 3° from [101]": 1.0}, "hole_density_of_states_mass_mₑ": 0.55, "effective_density_of_valence_states_at_300_K_per_cm3": 1e+19, "valence_top_at": "zone-boundary point k = (0.5, 0, −0.5)", "distance_to_the_next_valence_band_eV": 0.42}, "ground_state": {"method": "r²SCAN+rVV10", "program": "dft", "energy_above_hull_meV_per_atom": 0, "magnetic_order": "none"}, "run_times": {"this_property": ["r²SCAN+rVV10 single point with band energies, 6 runs (12 atoms, 72 k-points): from 11 s (bands at 262 k-points) to 59 s (bands at 320 k-points) on 16 vCPUs, summing to 2.8 min.", "r²SCAN+rVV10 single point with band energies (12 atoms, 72 k-points, bands at 1 k-point): 23 s on 4 vCPUs (Intel Xeon).", "BoltzTraP2, band interpolation and Boltzmann transport (12 atoms, 6 bands, 774 irreducible k-points): 24 s on 4 vCPUs (Intel Xeon).", "Together these used 47 vCPU-minutes."]}}